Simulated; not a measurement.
{"formula": "RhIr2Ga3", "space_group": "P4/mmm", "property": "Mössbauer parameters", "of": {"nucleus": "193Ir"}, "method": {"name": "r²SCAN", "program": "dft", "known_error": "These runs use's own PAW data, which differ from the ground state's."}, "notes": ["Spin–orbit coupling is left out, which can move the gradients at and beside Ir. In our tests it moved some heavy elements' by next to nothing, and Bi's in Bi₂Se₃ by over half."], "values": {"sites": {"Ir": {"isomer_shift_mm_per_s": -1.29, "quadrupole_splitting_mm_per_s": -0.17, "Vzz_1e21_V_per_m2": -1.08, "asymmetry": 0, "Vzz_axis": "along c"}}}, "structure": {"cell": {"a": 3.018, "c": 9.053}, "sites": [["Rh", "1a", 0, 0, 0], ["Ir", "2g", 0, 0, 0.3323], ["Ga", "1d", 0.5, 0.5, 0.5], ["Ga", "2h", 0.5, 0.5, 0.1631]], "relaxed_in": "r²SCAN", "starting_structure": "a calculated one from the Alexandria database"}, "ground_state": {"method": "r²SCAN", "program": "dft", "energy_above_hull_meV_per_atom": 5, "magnetic_order": "none"}, "notes_on_the_results": {"notes": ["The parameters are for atoms at rest. Velocities are for the γ ray of 73 keV. The splitting has the sign of eQVzz, for the ground level's tabulated quadrupole moment Q of +751 mb (Stone, IAEA, INDC(NDS)-0833, 2021).", "By Löwdin's projections in the DFT code, Ir's d orbitals hold 8.14 electrons, and dxy + dx²−y² − (dxz + dyz)/2 − dz² is −0.03, with z along the axis of Vzz. These counts move charge from anions to cations, so they compare only between sites with like neighbours, and to about 0.03 electron. A positive imbalance makes Vzz more positive, but uneven p orbitals, which aren't counted, often outweigh it.", "The isomer shift is against Ir metal, from the density at the nucleus by a straight line that is fitted to the measured shifts of 7 sites. So few sites make the known error itself unsure, and five of them are complex ions, which we calculated in salts of our own choice."]}, "run_times": {"this_property": ["r²SCAN single point with electric field gradients (6 atoms, 4,704 k-points): 54 s on 4 vCPUs (Intel Xeon).", "r²SCAN single point with electric field gradients on a coarser k-mesh as a check (6 atoms, 2,250 k-points): 57 s on 4 vCPUs (Intel Xeon).", "r²SCAN single point (6 atoms, 1,024 k-points): 15 s on 4 vCPUs (AMD EPYC).", "Together these used 8.4 vCPU-minutes."]}}